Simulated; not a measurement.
{"material": "amorphous SiO₂/largely crystalline HfO₂ with an oxide layer of 75% Th and 25% B", "family": "dipole layers between amorphous silica and largely crystalline hafnia", "design": {"dopant": "B", "codopant": "Th", "share": 75}, "added_cations_1e14_per_cm2": {"B": 1.81, "Th": 5.44}, "method": "Learned potentials made this structure. NEP89 quenched the two films, and PET-MAD relaxed them, and then, with every mass set to 25 u, melted the middle of the stack at 5000 K, held it at 3200 K for 4.5 ps, cooled it to 1400 K in 9 ps and then to 100 K, and relaxed it. r²SCAN at 500 eV (PAW, Γ point, dipole correction) then relaxed it for up to 12 steps, towards 0.12 eV/Å. Atoms tagged 0 stayed where the potentials put them, and those tagged 2 moved as one body. The undoped stacks' and crystalline oxides' values were calculated beforehand in the DFT code, with the same PAW files. A threshold shift is the vacuum step of a blank, which is the same stack with a layer of HfO₂, less this stack's.", "check_against_measurements": "This method missed its check: for six elements, differences between mean shifts were 0.32 V off, where 0.25 was allowed and predicting no change gives 0.44. That supports a large change's direction, and not its size. The other quantities are unchecked. No measured shift was compared for B. No measured shift was compared for Th.", "limits": "There is no silicon channel, gate metal or fixed charge, and the layer was put at the interface by hand. The potentials have no explicit long-range electrostatics. PET-MAD's energies favour large dipoles more than r²SCAN's do, so it probably exaggerates differences between layers. The slab's free faces can set its gap. The melt's height is fixed by an assumed volume for each oxide, which the added thickness mostly repeats.", "note": "This is one small glass. Its step scatters from glass to glass by 0.6 to 1.2 V, depending on the layer, so only the mean of many is a prediction. A state's shares are as the DFT code divides it among the atoms, and another division would give other shares.", "zero_of_the_shifts": "The blank only adds HfO₂ to HfO₂, which should shift nothing, yet its vacuum step lies 0.26 ± 0.05 V from that of the stack with no layer, for an unknown cause. So the zero of these shifts is unsure by about that much, and those from the blank were mostly more negative than the measured ones.", "threshold_shift_of_all_cells_V": {"mean": -0.376, "standard_error": 0.064, "cells": 128, "mean_from_the_stack_with_no_layer": -0.111}, "r2SCAN": {"vacuum_step_hafnia_less_silica_eV": -0.764, "slab_gap_eV": 4.151, "highest_filled_state_shares": {"Si": 0.01, "O": 0.94, "Hf": 0.0, "Th": 0.02, "B": 0.03}, "lowest_empty_state_shares": {"Si": 0.0, "O": 0.39, "Hf": 0.61, "Th": 0.0, "B": 0.0}, "threshold_shift_V": -0.484, "largest_force_left_eV_per_angstrom": 0.096, "dopants": {"B": {"effective_coordination_number": 2.92, "oxygen_bond_angstrom": 1.369, "share_of_its_oxygens_on_Si": 0.4, "share_of_its_oxygens_on_Hf": 0.0}, "Th": {"effective_coordination_number": 5.89, "oxygen_bond_angstrom": 2.353, "share_of_its_oxygens_on_Si": 0.32, "share_of_its_oxygens_on_Hf": 0.57}}, "Si_O_Si_bridges": 42, "oxygens_on_one_Si": 12, "O_O_bonds": 0}, "structure_from_the_learned_potentials": {"cell_angstrom": [10.5, 10.5, 29.0], "elements": "Si O O O O O O Si O Si O O Si O Si Si O O O O O O O Si O Si Si Si O Si O O Si O Si O O O Si Si O O O O O O Si Si O O O O O O Si Si O O O O O Si Si O O O O Si O Si O Si Hf O O Hf O O Hf Hf Hf O O Hf O O Hf O O O O O O Hf Hf O O Hf O O O O O O O O Hf O O Hf O O Hf Hf O O Hf O O O O O O Hf O Hf O O O Hf O O O Hf Hf Hf Hf O O O O O Hf Hf O O O O O Th O O B O Th Th O O O Th O Th O B O Th O", "tags": "11101010101011101001100101010110001111101001011000011100110100110100000121111222111222112121221211121112111222122122121122212111121221212121222211111111111111111111111", "positions_angstrom": [[9.497, 0.873, 14.324], [1.665, 0.039, 12.238], [4.055, 4.277, 16.853], [4.388, 4.452, 5.911], [2.159, 7.755, 11.693], [7.135, 4.186, 5.844], [1.724, 2.863, 11.788], [8.097, 5.47, 6.219], [8.08, 1.326, 13.727], [2.338, 1.19, 5.655], [6.219, 1.511, 9.608], [5.652, 2.505, 7.288], [5.317, 7.39, 9.471], [6.73, 6.611, 9.735], [8.762, 5.016, 11.433], [0.326, 8.301, 8.28], [7.695, 9.185, 11.249], [5.387, 7.601, 7.888], [7.51, 8.94, 6.822], [5.198, 0.427, 11.547], [8.236, 4.711, 12.909], [2.685, 3.723, 7.623], [7.8, 0.941, 7.412], [1.13, 3.899, 10.654], [9.202, 10.196, 5.266], [4.831, 1.671, 10.473], [0.176, 9.542, 5.598], [4.315, 5.592, 15.913], [9.549, 5.746, 5.518], [1.629, 1.589, 12.811], [8.823, 6.701, 11.397], [5.148, 8.707, 5.626], [6.307, 1.23, 8.06], [0.181, 9.492, 7.212], [1.27, 8.94, 12.456], [8.264, 3.869, 16.365], [9.549, 8.362, 9.342], [3.891, 6.715, 9.833], [7.297, 5.288, 8.955], [5.132, 10.328, 5.883], [9.296, 1.46, 15.875], [1.743, 5.409, 5.683], [5.978, 4.854, 8.125], [1.822, 5.383, 10.403], [0.517, 6.892, 7.49], [3.508, 1.753, 9.425], [2.352, 6.96, 10.267], [0.481, 6.482, 5.916], [0.49, 7.967, 5.13], [2.345, 2.781, 5.197], [3.814, 0.568, 5.338], [5.333, 8.721, 10.364], [1.64, 8.064, 9.256], [10.205, 4.333, 11.248], [2.765, 4.144, 6.053], [6.256, 7.944, 6.558], [7.889, 4.435, 10.186], [5.863, 8.813, 13.099], [8.501, 5.274, 7.794], [4.829, 3.095, 11.234], [6.557, 0.323, 5.22], [7.849, 10.387, 6.151], [6.056, 9.464, 11.609], [10.255, 8.804, 11.864], [1.267, 0.123, 5.026], [1.086, 2.91, 9.343], [5.297, 0.058, 7.508], [2.272, 2.344, 8.368], [1.971, 1.234, 7.239], [5.749, 4.013, 6.734], [7.004, 6.656, 5.939], [9.039, 8.283, 10.915], [10.018, 2.209, 23.539], [9.98, 5.395, 17.969], [4.211, 1.887, 18.704], [0.576, 5.762, 19.713], [6.754, 0.45, 20.13], [3.62, 3.958, 23.966], [2.177, 7.456, 22.444], [4.768, 5.706, 23.532], [0.426, 2.494, 16.519], [6.768, 0.409, 16.322], [7.153, 7.441, 20.42], [10.016, 5.708, 23.548], [6.018, 5.707, 21.947], [6.06, 0.456, 23.913], [8.472, 4.058, 18.424], [9.906, 4.025, 20.065], [8.868, 7.459, 23.975], [7.148, 8.904, 18.238], [8.871, 0.465, 23.974], [1.952, 0.54, 20.111], [8.869, 3.957, 23.97], [4.767, 9.203, 23.538], [5.945, 8.996, 19.803], [0.767, 9.201, 21.963], [4.761, 4.18, 19.797], [1.018, 9.315, 15.911], [7.23, 3.942, 20.281], [0.811, 3.96, 23.912], [9.868, 0.371, 19.858], [2.961, 1.75, 13.703], [1.937, 3.885, 20.323], [3.295, 9.205, 22.15], [1.736, 2.492, 18.2], [9.742, 2.359, 18.189], [3.164, 7.664, 18.367], [8.547, 2.209, 22.15], [0.811, 0.458, 23.912], [7.433, 7.458, 22.441], [10.059, 9.901, 14.545], [3.62, 7.456, 23.965], [10.018, 9.207, 23.55], [6.101, 5.772, 19.86], [8.546, 9.21, 22.163], [3.292, 5.706, 22.149], [3.202, 3.902, 18.605], [0.774, 2.207, 21.957], [7.023, 2.433, 18.181], [4.951, 1.112, 14.779], [0.766, 5.711, 21.961], [3.298, 2.205, 22.156], [6.061, 3.963, 23.913], [5.869, 2.345, 19.793], [3.62, 0.454, 23.969], [0.483, 9.146, 19.887], [0.939, 4.068, 15.543], [4.228, 9.556, 18.847], [4.313, 6.971, 16.842], [7.434, 0.459, 22.446], [4.706, 7.208, 19.612], [8.545, 5.709, 22.16], [6.06, 7.453, 23.908], [2.83, 0.436, 18.167], [7.431, 3.959, 22.441], [0.476, 2.269, 19.892], [4.766, 2.206, 23.545], [1.657, 9.163, 18.245], [6.02, 2.213, 21.962], [5.563, 5.076, 12.436], [0.81, 7.458, 23.922], [6.021, 9.202, 21.956], [2.182, 3.956, 22.44], [2.183, 0.455, 22.442], [3.257, 9.529, 16.4], [9.153, 6.498, 14.927], [1.515, 8.452, 14.001], [3.121, 5.822, 14.84], [6.944, 7.898, 15.579], [0.935, 6.028, 14.624], [1.47, 0.778, 16.49], [5.035, 3.051, 13.586], [5.143, 3.828, 12.381], [0.29, 1.76, 13.737], [5.342, 9.386, 15.467], [6.955, 2.522, 15.347], [7.265, 5.721, 18.246], [9.771, 9.344, 17.162], [2.267, 5.753, 18.48], [7.022, 6.425, 13.769], [5.787, 5.343, 15.242], [8.784, 7.249, 17.093], [1.933, 7.545, 20.291], [4.277, 1.941, 13.96], [0.856, 7.349, 16.375], [8.316, 0.361, 18.01], [9.941, 7.508, 19.491]]}, "structure_after_r2SCAN": {"cell_angstrom": [10.5, 10.5, 29.0], "elements": "Si O O O O O O Si O Si O O Si O Si Si O O O O O O O Si O Si Si Si O Si O O Si O Si O O O Si Si O O O O O O Si Si O O O O O O Si Si O O O O O Si Si O O O O Si O Si O Si Hf O O Hf O O Hf Hf Hf O O Hf O O Hf O O O O O O Hf Hf O O Hf O O O O O O O O Hf O O Hf O O Hf Hf O O Hf O O O O O O Hf O Hf O O O Hf O O O Hf Hf Hf Hf O O O O O Hf Hf O O O O O Th O O B O Th Th O O O Th O Th O B O Th O", "tags": "11101010101011101001100101010110001111101001011000011100110100110100000121111222111222112121221211121112111222122122121122212111121221212121222211111111111111111111111", "positions_angstrom": [[9.46, 1.081, 13.901], [1.723, 0.188, 11.724], [3.935, 4.683, 16.414], [4.388, 4.452, 5.911], [2.126, 7.798, 11.614], [7.135, 4.186, 5.844], [1.914, 3.041, 11.587], [8.097, 5.47, 6.219], [8.089, 1.52, 13.197], [2.338, 1.19, 5.655], [6.251, 1.544, 9.594], [5.652, 2.505, 7.288], [5.332, 7.41, 9.468], [6.752, 6.635, 9.719], [8.758, 4.983, 11.428], [0.326, 8.301, 8.28], [7.68, 9.144, 11.223], [5.387, 7.601, 7.888], [7.51, 8.94, 6.822], [5.174, 0.513, 11.478], [8.118, 4.669, 12.857], [2.685, 3.723, 7.623], [7.8, 0.941, 7.412], [1.121, 3.988, 10.53], [9.202, 10.196, 5.266], [4.834, 1.75, 10.407], [0.176, 9.542, 5.598], [4.304, 5.952, 15.478], [9.549, 5.746, 5.518], [1.703, 1.679, 12.461], [8.859, 6.694, 11.378], [5.148, 8.707, 5.626], [6.307, 1.23, 8.06], [0.181, 9.492, 7.212], [1.322, 9.157, 12.183], [8.268, 4.266, 15.923], [9.527, 8.314, 9.294], [3.901, 6.746, 9.819], [7.298, 5.292, 8.951], [5.132, 10.328, 5.883], [9.311, 1.904, 15.338], [1.743, 5.409, 5.683], [5.978, 4.854, 8.125], [1.741, 5.488, 10.242], [0.517, 6.892, 7.49], [3.498, 1.759, 9.386], [2.357, 7.019, 10.186], [0.481, 6.482, 5.916], [0.49, 7.967, 5.13], [2.345, 2.781, 5.197], [3.814, 0.568, 5.338], [5.341, 8.78, 10.304], [1.674, 8.155, 9.196], [10.228, 4.358, 11.254], [2.765, 4.144, 6.053], [6.256, 7.944, 6.558], [7.909, 4.428, 10.16], [5.801, 8.958, 13.016], [8.501, 5.274, 7.794], [4.852, 3.224, 11.038], [6.557, 0.323, 5.22], [7.849, 10.387, 6.151], [6.032, 9.565, 11.54], [10.276, 8.888, 11.724], [1.267, 0.123, 5.026], [1.028, 2.943, 9.26], [5.297, 0.058, 7.508], [2.272, 2.344, 8.368], [1.971, 1.234, 7.239], [5.749, 4.013, 6.734], [7.004, 6.656, 5.939], [9.04, 8.287, 10.864], [9.902, 2.68, 23.053], [9.968, 5.764, 17.493], [4.131, 2.346, 18.284], [0.526, 6.167, 19.255], [6.683, 0.905, 19.667], [3.504, 4.429, 23.48], [2.062, 7.928, 21.958], [4.653, 6.178, 23.046], [0.388, 2.931, 16.052], [7.011, 0.788, 15.746], [7.053, 7.941, 19.917], [9.9, 6.18, 23.061], [5.902, 6.178, 21.461], [5.944, 0.927, 23.427], [8.407, 4.461, 17.968], [9.811, 4.446, 19.61], [8.753, 7.931, 23.488], [6.779, 9.456, 17.619], [8.756, 0.936, 23.488], [1.858, 1.04, 19.672], [8.754, 4.428, 23.483], [4.651, 9.675, 23.051], [5.788, 9.463, 19.346], [0.652, 9.673, 21.476], [4.7, 4.658, 19.314], [0.991, 9.716, 15.623], [7.147, 4.411, 19.808], [0.695, 4.431, 23.426], [9.768, 0.824, 19.447], [2.974, 1.71, 13.441], [1.838, 4.364, 19.856], [3.18, 9.676, 21.664], [1.654, 2.949, 17.745], [9.666, 2.759, 17.719], [3.06, 8.131, 17.819], [8.432, 2.681, 21.664], [0.696, 0.93, 23.426], [7.318, 7.93, 21.954], [9.899, 10.11, 14.334], [3.504, 7.928, 23.478], [9.903, 9.679, 23.063], [6.033, 6.252, 19.363], [8.431, 9.682, 21.677], [3.176, 6.178, 21.662], [3.12, 4.349, 18.163], [0.659, 2.679, 21.47], [6.955, 2.857, 17.734], [4.894, 1.519, 14.773], [0.65, 6.183, 21.474], [3.183, 2.677, 21.669], [5.945, 4.435, 23.426], [5.788, 2.821, 19.326], [3.505, 0.926, 23.482], [0.316, 9.538, 19.387], [0.944, 4.404, 14.964], [4.072, 10.043, 18.513], [4.321, 7.362, 16.355], [7.318, 0.931, 21.96], [4.631, 7.659, 19.05], [8.43, 6.181, 21.673], [5.944, 7.924, 23.422], [2.744, 0.913, 17.776], [7.315, 4.431, 21.954], [0.377, 2.688, 19.424], [4.651, 2.678, 23.058], [1.554, 9.649, 17.83], [5.905, 2.684, 21.476], [5.534, 5.272, 12.146], [0.694, 7.93, 23.436], [5.905, 9.674, 21.469], [2.066, 4.428, 21.953], [2.068, 0.927, 21.955], [3.215, 9.785, 16.137], [9.223, 6.84, 14.5], [1.599, 8.93, 13.753], [3.178, 6.193, 14.34], [6.999, 8.089, 15.263], [0.998, 6.446, 14.213], [1.443, 1.199, 16.045], [4.831, 3.336, 13.376], [5.061, 4.042, 12.152], [0.294, 1.815, 13.233], [5.463, 9.708, 15.423], [7.063, 2.934, 14.731], [7.255, 6.166, 17.793], [9.718, 9.72, 17.0], [2.222, 6.206, 18.028], [7.037, 6.719, 13.484], [5.791, 5.604, 14.894], [8.81, 7.601, 16.661], [1.816, 8.009, 19.806], [4.194, 2.17, 13.835], [0.912, 7.739, 16.034], [8.228, 0.826, 17.606], [9.818, 7.858, 19.083]]}, "run_times": ["melt and quench of 2 cells with the learned potential PET-MAD, 64 runs (167 atoms): 2,367 to 5,486 s each on 4 vCPUs (AMD EPYC, Intel Xeon).", "r²SCAN relaxation, 128 runs (167 atoms): 151 to 1,305 s each on 16 vCPUs (AMD EPYC, Intel Xeon).", "HSE06 single point, 4 runs (167 atoms): 779 to 1,494 s each on 16 vCPUs (AMD EPYC, Intel Xeon)."]}